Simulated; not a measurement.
{"formula": "MoRu2Zn", "space_group": "Fm-3m", "property": "relaxed structure and formation energy", "method": {"name": "r²SCAN", "program": "dft", "known_error": "On alloys and other crystals with few anions or none in our tests, it missed measured formation enthalpies by 0.05 eV per atom and volumes by 1.5% on average. Its competing phases and elements may have used one too. Put on one zero, their energies agreed within 0.13 meV per atom in nine of ten, but about one magnetic run in fifty ended in another state."}, "notes": ["A learned potential took the relaxation's first steps, and DFT finished it. No distortion of lower symmetry was looked for, except any that an order of spins or orbitals brings, so the crystal may be unstable against one.", "The hull is built from a list of measured and predicted phases of these elements, in the same method. Most of those were relaxed by a learned potential and then loosely by DFT, which in a few left the potential's cell as it was.", "In our tests the cohesive energies of 22 transition metals missed by 0.4 eV per atom on average, and a compound carries its elements' errors in proportion.", "The states at the Fermi level are averaged over about 0.1 eV.", "The formation energy is relative to bcc Mo, hcp Ru and hcp Zn.", "Our list of phases has no other structure of this formula, so none was compared."], "values": {"formation_energy_eV_per_atom": -0.112, "energy_above_hull_meV_per_atom": 0, "cohesive_energy_eV_per_atom": 5.04, "band_gap_eV": 0.0, "states_at_fermi_level_per_eV_per_atom": 0.19, "unenhanced_sommerfeld_coefficient_mJ_per_K2_per_mol_of_atoms": 0.45, "density_g_per_cm3": 10.78, "volume_Å3_per_atom": 13.99, "magnetic_order": "none", "dimensions_of_bonding": 3, "is_polar": false, "nearest_neighbours_Å": {"Mo–Ru": 2.63, "Ru–Zn": 2.63}, "neighbours": {"Mo": "8 Ru at 2.63 Å and 6 Zn at 3.04 Å", "Ru": "4 Mo at 2.63 Å, 4 Zn at 2.63 Å and 6 Ru at 3.04 Å", "Zn": "8 Ru at 2.63 Å and 6 Mo at 3.04 Å"}, "lowest_mixture_of_other_formulas": [{"formula": "MoRu3", "space_group": "P6_3/mmc", "share_of_atoms": 0.556, "formation_energy_eV_per_atom": -0.05, "structure_is_from": "the Materials Project"}, {"formula": "RuZn3", "space_group": "I4/mmm", "share_of_atoms": 0.333, "formation_energy_eV_per_atom": -0.175, "structure_is_from": "the Materials Project"}, {"formula": "Mo", "share_of_atoms": 0.111}], "energy_above_that_mixture_meV_per_atom": -26}, "structure": {"cell": {"a": 6.072}, "sites": [["Mo", "4a", 0, 0, 0], ["Ru", "8c", 0.25, 0.25, 0.25], ["Zn", "4b", 0.5, 0.5, 0.5]], "relaxed_in": "r²SCAN", "before_relaxation": {"source": "a calculated one from the Alexandria database", "space_group": "Fm-3m", "cell": {"a": 6.128}, "sites": [["Mo", "4a", 0, 0, 0], ["Ru", "8c", 0.25, 0.25, 0.25], ["Zn", "4b", 0.5, 0.5, 0.5]]}}, "notes_on_the_results": {"notes": ["The relaxed crystal is itself among the listed phases, one built by analogy with a form of WRu₂Zn.", "No lower state came from starting with parallel spins.", "Its electrons could fill whole bands, but these overlap the next by at least 1.06 eV."]}, "run_times": {"relaxation_and_ground_state": ["The learned potential PET-MAD, first guess at the structure, which DFT may not use (4 atoms): 14 s on 4 vCPUs (Intel Xeon).", "r²SCAN single point, 4 runs (4 atoms): from 4 s (8×8×8 k-mesh, light settings) to 13 s (8×8×8 k-mesh, spin-polarised, light settings) on 4 vCPUs (AMD EPYC), summing to 29 s.", "r²SCAN relaxation, 2 runs (4 atoms, 4 steps): 7 s (9×9×9 k-mesh) and 33 s (16×16×16 k-mesh) on 4 vCPUs (AMD EPYC).", "r²SCAN single point with band energies (4 atoms, 9×9×9 k-mesh, bands at 132 k-points): 8 s on 4 vCPUs (AMD EPYC).", "Together these used 6.1 vCPU-minutes."]}}